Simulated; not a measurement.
{"formula": "Ti3PdZn2", "space_group": "P4mm", "property": "electric field gradients and quadrupole couplings", "method": {"name": "r²SCAN", "program": "our DFT code", "known_error": "In our tests on 74 crystals, none a known magnet or with a U, 83 quadrupole couplings lay typically 10% from the measured ones, but small ones can be far off, and in four salts with nearly degenerate d orbitals Fe's Mössbauer splittings were mostly 1.6 to 3 times too large."}, "notes": ["The gradients are for atoms at rest. Vzz is the tensor's principal value of largest size. A coupling is the size of eQVzz/h, for the isotope's tabulated quadrupole moment Q (Stone, IAEA, INDC(NDS)-0833, 2021). A site's number counts its element's sites in the structure's order.", "The gradient at Pd is what is left of large parts that cancel. In our repeats of gradients over 0.3 × 10²¹ V/m² that passed our other checks, our DFT code's and VASP's sizes differed by over a quarter at 3 of 36 sites of Pd and 12 of 55 of Pt.", "The gradients are those of the magnetic state, whose order, uneven filling of the orbitals or slight distortion can give a site a gradient or an asymmetry that the structure's symmetry forbids. Where it makes a site's atoms differ, the largest is given. An NQR line leaves out the hyperfine field of that order, which would split it."], "caution": "Some of these results are doubtful; see the notes after them.", "structure": {"cell": {"a": 3.194, "c": 9.078}, "sites": [["Ti", "1a", 0, 0, 0], ["Ti", "1a", 0, 0, 0.339], ["Ti", "1b", 0.5, 0.5, 0.522], ["Pd", "1b", 0.5, 0.5, 0.8437], ["Zn", "1a", 0, 0, 0.6875], ["Zn", "1b", 0.5, 0.5, 0.1697]], "relaxed_in": "r²SCAN", "starting_structure": "a calculated one from the Open Quantum Materials Database"}, "values": {"sites": {"Ti1": {"Vzz_1e21_V_per_m2": 0.83, "asymmetry": 0.0, "isotope": "49Ti", "quadrupole_coupling_size_MHz": 4.98, "highest_NQR_line_MHz": 1.07}, "Ti2": {"Vzz_1e21_V_per_m2": 0.71, "asymmetry": 0.0, "isotope": "49Ti", "quadrupole_coupling_size_MHz": 4.25, "highest_NQR_line_MHz": 0.91}, "Ti3": {"Vzz_1e21_V_per_m2": 1.59, "asymmetry": 0.0, "isotope": "49Ti", "quadrupole_coupling_size_MHz": 9.5, "highest_NQR_line_MHz": 2.04}, "Pd": {"Vzz_1e21_V_per_m2": -3.09, "asymmetry": 0.0, "isotope": "105Pd", "quadrupole_coupling_size_MHz": 49.3, "highest_NQR_line_MHz": 14.8}, "Zn1": {"Vzz_1e21_V_per_m2": -2.96, "asymmetry": 0.0, "Vzz_axis": "along c (towards a neighbouring Ti)", "isotope": "67Zn", "quadrupole_coupling_size_MHz": 8.74, "highest_NQR_line_MHz": 2.62}, "Zn2": {"Vzz_1e21_V_per_m2": -1.27, "asymmetry": 0.0, "Vzz_axis": "along c (towards a neighbouring Pd)", "isotope": "67Zn", "quadrupole_coupling_size_MHz": 3.76, "highest_NQR_line_MHz": 1.13}}}, "ground_state": {"method": "r²SCAN", "program": "our DFT code", "energy_above_hull_meV_per_atom": 24, "magnetic_order": "ferromagnetic", "kind_of_order_is_decided_in_this_method": false}, "notes_on_the_results": {"notes": ["At Ti1, Ti2, Ti3 and Pd, a coarser mesh of k-points may change the gradient by up to a quarter, or by 0.04 × 10²¹ V/m² where it is small.", "The remaining notes are on the crystal's structure and ground state.", "The magnetic order is undecided, since the lowest states are too close to rank with confidence. DFT often gives a metal weak moments that the real one lacks, so this one's may not be real."]}, "run_times": {"this_property": ["Our DFT code, r²SCAN single point with electric field gradients, 2 runs (6 atoms, spin-polarised): 41 s (1,960 k-points) and 78 s (4,056 k-points) on 16 vCPUs (AMD EPYC)."]}}